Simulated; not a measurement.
{"formula": "AgFe(SeO3)2", "space_group": "Pna2_1", "property": "surface energy and band edges", "of": {"face": "(2 1 0)", "termination": "O (out of AgO), with O at 0.18 Å, half a plane of O at 0.35 Å, half a plane of O at 0.53 Å, Ag (out of AgO) at 0.92 Å and AgSe at 1.01 Å beneath it as cut"}, "method": {"name": "r²SCAN+U (U = 2.5 eV on Fe) on a slab", "program": "dft"}, "notes": ["The cut isn't flat, but goes round some atoms.", "The cut breaks 6.0 Fe–O (1.99 to 2.03 Å), 3.0 Ag–O (2.43 Å) and 3.0 Ag–Se (2.86 to 3.01 Å) bonds per nm², besides 3.0 Ag–O (2.86 Å) contacts, for the two new faces together.", "With a U, the d or f electrons at a face may have several states, and no other was sought.", "The slab is bare and stoichiometric. A learned potential (PET-OMat) chose its cut and starting positions, from which r²SCAN+U relaxed it, with its middle held.", "The remaining notes are on the crystal's structure and ground state.", "In our tests on oxides, the gap in r²SCAN with a U missed measured ones by 0.5 eV on average, and was about as often too wide as too narrow.", "r²SCAN+U can choose the wrong magnetic order, or give one to a crystal that really has none."], "caution": "Some of these results are doubtful; see the notes after them.", "values": {"surface_energy_J_per_m2": null, "ionisation_energy_eV": null, "electron_affinity_eV": null}, "structure": {"cell": {"a": 13.939, "b": 5.279, "c": 7.684}, "sites": [["Ag", "4a", 0.1202, 0.1247, 0], ["Fe", "4a", 0.1263, 0.7949, 0.4857], ["Se", "4a", 0.0276, 0.3071, 0.6689], ["Se", "4a", 0.2218, 0.2763, 0.3058], ["O", "4a", 0.0109, 0.5821, 0.5554], ["O", "4a", 0.037, 0.0953, 0.5004], ["O", "4a", 0.0869, 0.7585, 0.2314], ["O", "4a", 0.164, 0.8396, 0.7403], ["O", "4a", 0.2145, 0.4895, 0.4752], ["O", "4a", 0.2396, 1.0012, 0.4145]], "relaxed_in": "r²SCAN+U (U = 2.5 eV on Fe)", "starting_structure": "a measured one from the Crystallography Open Database", "slab": {"atoms": 120, "thickness_A": 12.6, "surface_cell": {"a": 7.68, "b": 17.49, "gamma": 90.0}}}, "ground_state": {"method": "r²SCAN+U", "program": "dft", "energy_above_hull_meV_per_atom": 0, "magnetic_order": "antiferromagnetic"}, "notes_on_the_results": {"notes": ["Those differ slightly, which adds to the error of any difference between the runs, and can by itself fail a check.", "More than 3.5 Å below the face, neighbouring atoms move 0.7 Å against each other as the slab relaxes, so it may no longer be a piece of this crystal. So its figures are unreliable, and none is given as a value."], "on_the_method": {"known_error": "None applies, since it gives no value."}}, "run_times": {"this_property": ["The learned potential PET-OMat, first guess at the structure, which DFT may not use (40 atoms): 8 s on 4 vCPUs (Intel Xeon).", "The learned potential PET-OMat, screening and relaxations of candidate slabs, 8 runs: from 8 s (at most 96 atoms) to 20 min (at most 194 atoms, 10 faces) on 16 vCPUs, summing to 44 min.", "r²SCAN+U single point, 21 runs (spin-polarised): from 22 s (40 atoms, 6 k-points, cell with vacuum) to 10 min (120 atoms, 8 k-points, cell with vacuum) on 16 vCPUs (AMD EPYC), summing to 59 min.", "r²SCAN+U single point, 2 runs (spin-polarised, cell with vacuum): 18 min (160 atoms, 33 k-points) and 23 min (120 atoms, 44 k-points) on 32 vCPUs.", "r²SCAN+U relaxation in a fixed cell, 6 runs (spin-polarised, cell with vacuum): from 1.8 min (40 atoms, 12 k-points, 8 steps) to 6.0 min (80 atoms, 15 k-points, 8 steps) on 16 vCPUs (AMD EPYC), summing to 25 min.", "r²SCAN+U single point with band energies, 3 runs (spin-polarised): from 23 s (40 atoms, 18 k-points, bands at 1 k-point) to 7.4 min (80 atoms, 24 k-points, bands at 29 k-points, cell with vacuum) on 16 vCPUs (AMD EPYC), summing to 13 min.", "HSE06 single point with band energies (40 atoms, 18 k-points, bands at 4 k-points, spin-polarised): 2.1 min on 32 vCPUs (AMD EPYC).", "HSE06 single point, 2 runs (40 atoms, spin-polarised, cell with vacuum): 2.7 min (6 k-points) and 6.7 min (12 k-points) on 16 vCPUs (AMD EPYC).", "r²SCAN+U single point, with its SCF unconverged, 3 runs (160 atoms, spin-polarised, cell with vacuum): from 79 min (4 k-points) to 10 h (33 k-points) on 32 vCPUs, summing to 15 h.", "r²SCAN+U single point (160 atoms, 4 k-points, spin-polarised, cell with vacuum): 2.9 h on 32 vCPUs (Intel Xeon).", "r²SCAN+U single point, out of memory (160 atoms, 33 k-points, spin-polarised, cell with vacuum): 62 s on 32 vCPUs (Intel Xeon).", "Together these used 639 vCPU-hours.", "These runs were for 9 cuts of its faces together."]}}